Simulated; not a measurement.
{"formula": "Y6Pt5Cu", "space_group": "Immm", "property": "relaxed structure and formation energy", "method": {"name": "r²SCAN", "program": "our DFT code", "known_error": "On alloys and other crystals with few anions or none in our tests, it missed measured formation enthalpies by 0.05 eV per atom and volumes by 1.5% on average. Its competing phases and elements may have used any of our builds. Put on one zero, their energies agreed within 0.13 meV per atom in nine of ten, but about one magnetic run in fifty ended in another state."}, "notes": ["A learned potential took the relaxation's first steps, and DFT finished it. No distortion of lower symmetry was looked for, except any that an order of spins or orbitals brings, so the crystal may be unstable against one.", "The values with spin–orbit coupling rest on a further run, with no atom moved. All the others leave it out. In our tests on six compounds, our DFT code and VASP differed by 0.01 eV per atom on average in the coupling's effect on the formation energy.", "The hull is built from a list of measured and predicted phases of these elements, in the same method. Most of those were relaxed by a learned potential and then loosely by DFT, which in a few left the potential's cell as it was.", "In our tests the cohesive energies of 22 transition metals missed by 0.4 eV per atom on average, and a compound carries its elements' errors in proportion.", "The states at the Fermi level are averaged over about 0.1 eV.", "A label such as Y1 counts that element's sites, in the structure's order.", "The formation energy is relative to hcp Y (ferromagnetic in r²SCAN, unlike the real metal; the moments lower that metal by about 40 meV per Y atom), fcc Pt and fcc Cu.", "Our list of phases has no other structure of this formula, so none was compared."], "structure": {"cell": {"a": 4.905, "b": 6.966, "c": 14.805}, "sites": [["Y", "4g", 0, 0.2469, 0], ["Y", "8l", 0, 0.2515, 0.3331], ["Pt", "2b", 0, 0.5, 0.5], ["Pt", "4i", 0, 0, 0.1717], ["Pt", "4j", 0.5, 0, 0.3403], ["Cu", "2c", 0.5, 0.5, 0]], "relaxed_in": "r²SCAN", "before_relaxation": {"source": "a calculated one from the Alexandria database", "space_group": "Immm", "cell": {"a": 4.954, "b": 6.997, "c": 14.872}, "sites": [["Y", "4g", 0, 0.2469, 0], ["Y", "8l", 0, 0.2515, 0.3328], ["Pt", "2b", 0, 0.5, 0.5], ["Pt", "4i", 0, 0, 0.1707], ["Pt", "4j", 0.5, 0, 0.3395], ["Cu", "2c", 0.5, 0.5, 0]]}}, "values": {"formation_energy_eV_per_atom": -1.113, "energy_above_hull_meV_per_atom": 70, "cohesive_energy_eV_per_atom": 5.86, "band_gap_eV": 0.0, "states_at_fermi_level_per_eV_per_atom": 0.58, "unenhanced_sommerfeld_coefficient_mJ_per_K2_per_mol_of_atoms": 1.37, "density_g_per_cm3": 10.32, "volume_Å3_per_atom": 21.08, "magnetic_order": "none", "formation_energy_with_spin_orbit_eV_per_atom": -1.087, "band_gap_with_spin_orbit_eV": 0.0, "states_at_fermi_level_with_spin_orbit_per_eV_per_atom": 0.59, "dimensions_of_bonding": 3, "is_polar": false, "nearest_neighbours_Å": {"Y–Pt": 2.95, "Y–Cu": 3.02}, "neighbours": {"Y1": "6 Pt (2 at 2.95, 2 at 3.00 and 2 at 3.07 Å), 2 Cu at 3.02 Å and 6 Y (1 at 3.44, 4 at 3.48 and 1 at 3.53 Å)", "Y2": "7 Pt at 2.96 to 3.10 Å, 1 Cu at 3.03 Å and 6 Y at 3.46 to 3.50 Å", "Pt1": "8 Y (4 at 3.00 and 4 at 3.02 Å), 2 Cu at 3.48 Å and 4 Pt at 3.53 Å", "Pt2": "8 Y (2 at 2.96, 4 at 3.00 and 2 at 3.07 Å) and 6 Pt (2 at 3.49, 2 at 3.50 and 2 at 3.53 Å)", "Pt3": "8 Y (2 at 2.95, 4 at 3.02 and 2 at 3.10 Å), 2 Cu at 3.41 Å and 4 Pt (2 at 3.49 and 2 at 3.50 Å)", "Cu": "8 Y (4 at 3.02 and 4 at 3.03 Å) and 6 Pt (4 at 3.41 and 2 at 3.48 Å)"}, "lowest_mixture_of_other_formulas": [{"formula": "Y4Pt3Cu", "space_group": "Pm", "share_of_atoms": 0.667, "formation_energy_eV_per_atom": -1.098, "structure_is_by_analogy": true}, {"formula": "YPt", "space_group": "Pnma", "share_of_atoms": 0.333, "formation_energy_eV_per_atom": -1.351, "structure_is_from": "the Materials Project"}], "energy_above_that_mixture_meV_per_atom": 70}, "notes_on_the_results": {"notes": ["No lower state came from starting with parallel or opposed spins."]}, "run_times": {"relaxation_and_ground_state": ["The learned potential PET-MAD, first guess at the structure, which DFT may not use (12 atoms): 13 s on 4 vCPUs (AMD EPYC).", "Our DFT code, r²SCAN single point, 10 runs (12 atoms): from 20 s (135 k-points, light settings) to 54 s (135 k-points, spin-polarised, light settings) on 4 vCPUs (Intel Xeon), summing to 5.9 min.", "Our DFT code, r²SCAN single point (12 atoms, 360 k-points): 7 s on 16 vCPUs (AMD EPYC).", "Our DFT code, r²SCAN relaxation, 2 runs (12 atoms, 4 steps): 7 s (144 k-points) and 10 s (360 k-points) on 16 vCPUs (AMD EPYC).", "Our DFT code, r²SCAN single point with band energies (12 atoms, 200 k-points, bands at 162 k-points): 9 s on 16 vCPUs (AMD EPYC).", "Our DFT code, r²SCAN single point with density of states (12 atoms, 72 k-points, 576-point k-mesh for the density of states): 8 s on 16 vCPUs (AMD EPYC).", "Our DFT code, r²SCAN+SOC single point with density of states (12 atoms, 72 k-points, 576-point k-mesh for the density of states): 21 s on 16 vCPUs (AMD EPYC).", "Together these used 41 vCPU-minutes."]}}